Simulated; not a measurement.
{"formula": "ZnGaON", "space_group": "Pca2_1", "property": "Bader charges", "method": {"name": "r²SCAN, with Bader's analysis of the density", "program": "our DFT code", "known_error": "In our tests on over 100 crystals, our DFT code's and VASP's mean charges of an element differed by 0.01 e in the median, and by about 0.3 e at most, in perchlorates, where our DFT code's match a calculation with all the electrons."}, "notes": ["A Bader charge is not an oxidation state: in a salt it's usually smaller, and in an alloy it also counts how the atoms share the space.", "Our own script averages the atoms' charges, and gives any maximum of the density on a bond between two like atoms of a non-metal or metalloid to those atoms.", "The remaining notes are on the crystal's structure and ground state.", "The gap of an oxide of Zn, Cd, In or tetravalent Sn in r²SCAN is often half the real one."], "values": {"mean_charges_e": {"Zn": 1.23, "Ga": 1.71, "O": -1.31, "N": -1.63}, "mean_basin_volumes_Å3": {"Zn": 10.6, "Ga": 9.1, "O": 12.9, "N": 13.7}}, "structure": {"cell": {"a": 5.561, "b": 6.41, "c": 5.206}, "sites": [["Zn", "4a", 0.0793, 0.1336, 0], ["Ga", "4a", 0.0875, 0.6168, 0.0008], ["O", "4a", 0.0736, 0.1325, 0.3904], ["N", "4a", 0.0905, 0.6184, 0.3695]], "relaxed_in": "r²SCAN", "starting_structure": "a calculated one from the Open Quantum Materials Database"}, "ground_state": {"method": "r²SCAN", "program": "our DFT code", "energy_above_hull_meV_per_atom": 10, "magnetic_order": "none"}, "notes_on_the_results": {"notes": ["The remaining notes are on the crystal's structure and ground state.", "The crystal lies 10 meV per atom above another structure of this formula, one from our own calculations in space group P3m1."]}, "run_times": {"this_property": ["Our DFT code, r²SCAN single point with Bader charges (16 atoms, 200 k-points): 49 s on 4 vCPUs (Intel Xeon)."]}}